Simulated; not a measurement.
{"formula": "SrRh2Ge2", "space_group": "I4/mmm", "property": "orbital make-up of the electronic states", "method": {"name": "r²SCAN, with Löwdin's projections of the states", "program": "our DFT code", "known_error": "In our tests on 61 crystals, our DFT code and VASP agreed within 0.05 eV on a centre and 1 point on a share nine times in ten, but another choice of orbitals often changes a share by 10 to 60% of itself, and typically moves a centre by 0.1 eV, or by 0.3 for an early metal's d and 0.7 for a metal's p."}, "notes": ["Our DFT code projects the states on free atoms' orbitals, made orthogonal by Löwdin's method, and our own script averages over energy, so counts and shares are approximate.", "A shell's centre is the mean energy of the middle 80% of its filled states, over all its element's atoms, and its marks are the means around their 10% and 90% points. Its count includes its share of the bonds, so a formally empty shell has one too.", "Energies are from the Fermi level, and states are counted down to −12 eV, or −17 for Ge 4s and Ge 4p. A shell may have gaps between its marks, so its centre is a mean and needn't be a level. Weight in a distant band can pull a mark far out, and the centre too.", "Densities of states are of both spins, and are converged to about 5%, except beside narrow peaks and in dips. Those at the Fermi level are averaged over about 0.1 eV, so beside a steep edge they take in its tail.", "The rest of the states lies in shells that aren't named, such as most elements' outer s, or in no orbital, as between the atoms. Most metals' empty p shells aren't projected on, so their neighbours' counts and shares take in part of that weight.", "The empty d shell of Sr is projected on for the shares, and not for the counts.", "The d shell of Sr is wide enough to take in part of the neighbours' states, so its weight at the Fermi level can be too high."], "values": {"filled_shells": {"Rh 4d": {"electrons_per_atom": 8.4, "centre_eV": -3.01, "lower_mark_eV": -5.0, "upper_mark_eV": -1.5}, "Ge 4s": {"electrons_per_atom": 1.5, "centre_eV": -9.16, "lower_mark_eV": -10.3, "upper_mark_eV": -3.9}, "Ge 4p": {"electrons_per_atom": 2.9, "centre_eV": -3.5, "lower_mark_eV": -5.4, "upper_mark_eV": -1.0}}, "states_at_the_fermi_level_per_eV_per_atom": 0.27, "mean_states_per_eV_per_atom_in_ranges_from_the_fermi_level": {"−1.5 to 0 eV": 0.38, "−0.3 to 0 eV": 0.24, "0 to 0.3 eV": 0.31, "0 to 1.5 eV": 0.54}, "shares_at_the_fermi_level_percent": {"Rh 4d": 40, "Ge 4p": 31, "Sr 4d": 15, "Ge 4s": 5, "the rest": 9}, "states_at_the_fermi_level_per_eV_per_atom_of_its_element": {"Sr 4d": 0.2, "Rh 4d": 0.27, "Ge 4s": 0.031, "Ge 4p": 0.21}}, "structure": {"cell": {"a": 4.19, "c": 10.864}, "sites": [["Sr", "2a", 0, 0, 0], ["Rh", "4d", 0, 0.5, 0.25], ["Ge", "4e", 0, 0, 0.3664]], "relaxed_in": "r²SCAN", "starting_structure": "a calculated one from the Materials Project"}, "ground_state": {"method": "r²SCAN", "program": "our DFT code", "energy_above_hull_meV_per_atom": 0, "magnetic_order": "none"}, "notes_on_the_results": {"notes": ["Within 1.5 eV of the Fermi level the density of states, per eV and atom and averaged over about 0.1 eV, is highest (0.80) at +0.65 eV. It stays above half of that from +0.28 to +1.43 eV. Within 1.5 eV of the Fermi level it is lowest (0.24) at −0.20 eV."]}, "run_times": {"this_property": ["Our DFT code, r²SCAN single point with density of states, 2 runs (5 atoms, 9×9×9 k-mesh, 17×17×17 k-mesh for the density of states): 31 to 39 s each on 4 vCPUs (Intel Xeon).", "Of these, the runs added for the analysis of the shells used 2.1 vCPU-minutes.", "Of these, the runs added for the analysis of the Fermi level used 2.6 vCPU-minutes."]}}